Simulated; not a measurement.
{"formula": "BaGe2O5", "space_group": "Cmce", "property": "vacancy", "of": {"defect": "Ge vacancy", "site": ["Ge", "8f", 0, -0.0041, 0.359], "charge": 0}, "method": {"name": "r²SCAN supercell, relaxed in a fixed cell", "program": "dft", "known_error": "In 25 pure metals the vacancy's energy was 0.3 eV from the measured one on average and up to 1.1 eV off, and five vacancies other than O's in compounds with a gap were 0.2 to 1.1 eV too low; no alloy or metallic compound was checked, and of magnetic compounds only two oxides, whose O vacancies were 0.3 and 0.9 eV too high."}, "notes": ["Those differ slightly, which adds to the error of any difference between the runs, and can by itself fail a check.", "It is in a supercell of 128 atoms that repeats every 11.1 Å.", "In the compound the chemical potential of Ge is at most its element's, and wherever it is lower, the vacancy costs less by as much.", "Only the neutral defect was calculated, though in a crystal with a gap a charged one may cost less.", "An element's sites are numbered in the order in which the structure lists them.", "The remaining notes are on the crystal's structure and ground state.", "The measured crystal that matches it was made under high pressure, and may be only metastable at normal pressure.", "The gap in r²SCAN is typically 20 to 30% too narrow, by our tests."], "structure": {"cell": {"a": 5.546, "b": 9.874, "c": 14.359}, "sites": [["Ba", "8f", 0, 0.1629, 0.0806], ["Ge", "8f", 0, -0.0041, 0.359], ["Ge", "8f", 0, 0.1721, 0.8176], ["O", "8e", 0.25, 0.2536, 0.25], ["O", "8f", 0, -0.0055, 0.2386], ["O", "8f", 0, 0.1676, 0.3989], ["O", "16g", 0.2437, 0.0903, 0.9063]], "relaxed_in": "r²SCAN", "starting_structure": "a measured one from the Crystallography Open Database"}, "values": {"formation_energy_with_its_atom_put_in_its_element_eV": 7.98, "the_same_with_no_atom_moved_eV": 10.77, "element_as": "Ge (space group Fd-3m)", "change_of_net_moment_muB": 2.0}, "ground_state": {"method": "r²SCAN", "program": "dft", "energy_above_hull_meV_per_atom": 29, "magnetic_order": "none"}, "notes_on_the_results": {"notes": ["Of the sites that DFT relaxed, the cheapest is Ge1.", "Relaxing moves the nearest atoms: 4 O by between 1.36 Å inwards and 0.39 Å outwards. That counts only the distance from the site, and the whole move is up to 1.82 Å. The distances that shorten by 0.4 Å or more, to under 3.6 Å, are 1 O–O from 2.92 to 1.26 Å, 2 Ba–O from 4.16 to 3.09 Å, 1 Ba–O from 4.15 to 3.45 Å and 2 O–O from 2.89 to 2.35 Å.", "The crystal's gap in r²SCAN is 2.77 eV, and the vacancy leaves 2.0 empty states in it, about 1.9 eV above the valence band. Its filled levels lie up to about 0.2 eV above the valence band.", "A learned potential (PET-OMat) gave DFT its first guesses. It also pushed the atoms around this vacancy to look for other minima, and the lowest that it reached in that way led DFT to a higher form. 12 further starting structures for DFT had a new bond or two between the vacancy's anions. Those gave no clearly lower form. Each guess in which two O had paired was also relaxed with spin on them from its first step. That gave the lowest form. Such a search can miss a still lower form. Also relaxed: Ge1 from a pushed guess, 0.24 eV higher (its largest move is O's 1.79 Å, its shortest new contact is O–O at 1.47 Å and its highest filled level lies about 0.7 eV above the valence band); Ge1 from a starting structure with bonded anions, 0.29 eV higher (its largest move is O's 1.68 Å, its shortest new contact is O–O at 1.36 Å and its highest filled level lies about 0.4 eV above the valence band); Ge2 from a pushed guess, 0.70 eV higher (its largest move is O's 1.68 Å and its shortest new contact is O–O at 1.41 Å); Ge1 from a starting structure with bonded anions, 0.73 eV higher; Ge1 from a starting structure with bonded anions, 0.86 eV higher; Ge1 from a starting structure with bonded anions, 1.07 eV higher; Ge2 from the undistorted crystal, 1.52 eV higher; Ge1 from the undistorted crystal, 1.98 eV higher; Ge2 from a starting structure with bonded anions, 2.46 eV higher; Ge2 from a starting structure with bonded anions, 2.77 eV higher; Ge2 from a starting structure with bonded anions, 3.13 eV higher; Ge1 from a starting structure with bonded anions, 3.63 eV higher. Part of that comparison is only on the relaxation's coarser k-points."]}, "run_times": {"this_property": ["The learned potential PET-OMat, relaxations of a supercell with a vacancy (127 atoms, 2 defect positions): 3.4 min on 16 vCPUs (AMD EPYC).", "r²SCAN relaxation in a fixed cell, 24 runs (4 k-points): from 58 s (127 atoms, 8 steps) to 12 min (127 atoms, spin-polarised, 12 steps) on 16 vCPUs, summing to 72 min.", "r²SCAN single point, 35 runs (127 atoms): from 27 s (4 k-points) to 19 min (16 k-points, spin-polarised) on 16 vCPUs, summing to 58 min.", "r²SCAN single point, 5 runs: from 15 s (32 atoms, 16 k-points) to 25 min (127 atoms, 4 k-points, spin-polarised) on 4 vCPUs, summing to 38 min.", "r²SCAN single point, 3 runs (127 atoms, 4 k-points, spin-polarised): 3.2 to 4.8 min each on 16 vCPUs, summing to 12 min.", "Together these used 41 vCPU-hours.", "Its runs, timed or not, include those on the perfect crystal, but not any shared ones behind its element's energy."]}}